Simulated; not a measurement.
{"formula": "V2AlC", "space_group": "P6_3/mmc", "property": "Raman spectrum", "method": {"name": "harmonic modes at Γ, from force constants by perturbation theory in r²SCAN", "program": "The DFT code, with our own scripts for the modes and their symmetries", "known_error": "In our tests on 8 metals, half of 23 measured Raman lines were met within 2.1%, but three were 13 to 15% off."}, "notes": ["The lines' areas aren't calculated.", "The k-points can move a metal's low modes far: in our tests a denser mesh raised one by half in one metal, and made a large imaginary one real in another."], "caution": "Some of these results are doubtful; see the notes after them.", "values": {"lines_allowed_by_symmetry": 4, "strongest_line_cm-1": null, "strongest_line_percent_of_area": null, "strongest_line_efficiency_1e-9_per_cm_per_sr": null, "total_efficiency_1e-9_per_cm_per_sr": null, "lines": [{"frequency_cm-1": 162, "symmetry": "E2g", "kinetic_energy_and_motion": "Al 86%"}, {"frequency_cm-1": 256, "symmetry": "E1g", "kinetic_energy_and_motion": "V 100%"}, {"frequency_cm-1": 258, "symmetry": "E2g", "kinetic_energy_and_motion": "V 86%"}, {"frequency_cm-1": 366, "symmetry": "A1g", "kinetic_energy_and_motion": "V 100%"}], "optical_modes_by_where_symmetry_allows_them": {"Raman": "A1g + E1g + 2E2g", "infrared": "2A2u + 2E1u", "neither Raman nor infrared": "2B1g + 2B2u + 2E2u"}}, "structure": {"cell": {"a": 2.885, "c": 13.117}, "sites": [["V", "4f", "1/3", "2/3", 0.5856], ["Al", "2c", "1/3", "2/3", 0.25], ["C", "2a", 0, 0, 0]], "relaxed_in": "r²SCAN", "starting_structure": "a calculated one from the Materials Project"}, "ground_state": {"method": "r²SCAN", "program": "dft", "energy_above_hull_meV_per_atom": 0, "magnetic_order": "none"}, "notes_on_the_results": {"notes": ["In r²SCAN the crystal has no gap, so any laser would be in resonance.", "A separate calculation of its harmonic spectrum, by frozen waves, found no imaginary mode at its own wavevectors."]}, "run_times": {"this_property": ["r²SCAN DFPT Γ-point phonons with their ground state (8 atoms, 1,156 k-points): 3.2 min on 16 vCPUs (AMD EPYC)."]}}